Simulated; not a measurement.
{"formula": "Ru(SO4)2", "space_group": "C2/m", "property": "a calculation that gave no result", "of": {"calculation": "magnetocrystalline anisotropy", "settings": {"functional": "r2SCAN", "self-consistent": false}}, "method": {"name": "magnetocrystalline anisotropy, for the crystal as relaxed in r²SCAN+rVV10", "program": "dft"}, "notes": ["The remaining notes are on the crystal's structure and ground state.", "Without a U, the gap in r²SCAN+rVV10 of a compound with moments on an open d shell can be several times too narrow.", "r²SCAN+rVV10 can choose the wrong magnetic order, or give one to a crystal that really has none."], "caution": "The crystal's structure or ground state is in some doubt; see the notes after the results.", "structure": {"cell": {"a": 9.357, "b": 6.588, "c": 4.616, "beta": 100.52}, "sites": [["Ru", "2a", 0, 0, 0], ["S", "4i", 0.1994, 0, 0.6599], ["O", "4i", 0.1654, 0, 0.3277], ["O", "4i", 0.352, 0, 0.7527], ["O", "8j", 0.1182, 0.1757, 0.773]], "relaxed_in": "r²SCAN+rVV10", "starting_structure": "a calculated one from the Alexandria database"}, "ground_state": {"method": "r²SCAN+rVV10", "program": "dft", "energy_above_hull_meV_per_atom": 17, "magnetic_order": "antiferromagnetic"}, "notes_on_the_results": {"notes": ["The anisotropy is not settled, since second variation couldn't be solved, and self-consistent runs alone aren't made for an order of so low a symmetry. The finest k-mesh has 36 points, with a smearing of 0.05 eV.", "The remaining notes are on the crystal's structure and ground state.", "The ground state leaves out spin–orbit coupling, which is strong on Ru, and can change or remove the moments, and with them the order and any gap."]}, "run_times": {"this_calculation": ["r²SCAN single point with force-theorem magnetic anisotropy, stopped by an error (22 atoms, 36 k-points, spin-polarised): 22 s on 16 vCPUs (AMD EPYC).", "r²SCAN single point (22 atoms, 36 k-points, spin-polarised): 25 s on 4 vCPUs (AMD EPYC).", "pymatgen, Ewald sums of magnetic dipoles: 2 s on 4 vCPUs (AMD EPYC).", "Together these used 7.7 vCPU-minutes."]}}